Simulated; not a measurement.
{"formula": "La6N3S4Cl", "space_group": "Pnma", "property": "relaxed structure and formation energy", "method": {"name": "r²SCAN", "program": "dft", "known_error": "On compounds other than oxides and halides in our tests, it missed measured formation enthalpies by 0.06 eV per atom and volumes by 1.6% on average. Its competing phases and elements may have used any of our builds. Put on one zero, their energies agreed within 0.13 meV per atom in nine of ten, but about one magnetic run in fifty ended in another state."}, "notes": ["A learned potential took the relaxation's first steps, and DFT finished it. No distortion of lower symmetry was looked for, except any that an order of spins or orbitals brings, so the crystal may be unstable against one.", "The hull is built from a list of measured and predicted phases of these elements, in the same method. Most of those were relaxed by a learned potential and then loosely by DFT, which in a few left the potential's cell as it was.", "A label such as La1 counts that element's sites, in the structure's order.", "The relaxed crystal is itself among the listed phases, one from the Materials Project.", "The gap in r²SCAN is typically 20 to 30% too narrow, by our tests."], "structure": {"cell": {"a": 11.902, "b": 4.117, "c": 27.238}, "sites": [["La", "4c", 0.0533, 0.25, 0.1905], ["La", "4c", 0.057, 0.25, 0.9257], ["La", "4c", 0.0909, 0.25, 0.4595], ["La", "4c", 0.1173, 0.25, 0.7055], ["La", "4c", 0.2609, 0.25, 0.3299], ["La", "4c", 0.2671, 0.25, 0.0648], ["N", "4c", 0.3868, 0.25, 0.2608], ["N", "4c", 0.4032, 0.25, 0.0108], ["N", "4c", 0.4361, 0.25, 0.3746], ["S", "4c", 0.2857, 0.25, 0.8961], ["S", "4c", 0.3204, 0.25, 0.6391], ["S", "4c", 0.3531, 0.25, 0.5051], ["S", "4c", 0.4557, 0.25, 0.1359], ["Cl", "4c", 0.367, 0.25, 0.7663]], "relaxed_in": "r²SCAN", "before_relaxation": {"source": "a calculated one from the Materials Project", "space_group": "Pnma", "cell": {"a": 11.915, "b": 4.118, "c": 27.231}, "sites": [["La", "4c", 0.0547, 0.25, 0.1898], ["La", "4c", 0.0581, 0.25, 0.926], ["La", "4c", 0.0909, 0.25, 0.4596], ["La", "4c", 0.1154, 0.25, 0.7058], ["La", "4c", 0.2621, 0.25, 0.33], ["La", "4c", 0.2672, 0.25, 0.065], ["N", "4c", 0.3892, 0.25, 0.2612], ["N", "4c", 0.4035, 0.25, 0.0106], ["N", "4c", 0.4361, 0.25, 0.3752], ["S", "4c", 0.2863, 0.25, 0.8959], ["S", "4c", 0.3192, 0.25, 0.6389], ["S", "4c", 0.3527, 0.25, 0.5054], ["S", "4c", 0.4554, 0.25, 0.1361], ["Cl", "4c", 0.3643, 0.25, 0.7654]]}}, "values": {"formation_energy_eV_per_atom": -2.209, "energy_above_hull_meV_per_atom": 62, "cohesive_energy_eV_per_atom": 5.86, "band_gap_eV": 1.48, "gap_is_direct": false, "least_direct_gap_eV": 1.56, "density_g_per_cm3": 5.17, "volume_Å3_per_atom": 23.84, "magnetic_order": "none", "dimensions_of_bonding": 3, "is_polar": false, "nearest_neighbours_Å": {"La–N": 2.19, "La–S": 2.79, "La–Cl": 3.06}, "neighbours": {"La1": "2 N at 2.26 and 2.38 Å (86° apart), 2 S at 2.91 Å and 2 Cl at 3.06 Å [LaN₂S₂Cl₂ trigonal prism]", "La2": "2 N at 2.49 Å (112° apart) and 5 S at 2.84 to 3.32 Å", "La3": "3 N (1 at 2.38 and 2 at 2.49 Å) and 4 S (3 at 3.06 and 1 at 3.36 Å)", "La4": "2 N at 2.55 Å (108° apart), 3 S (2 at 2.93 and 1 at 3.02 Å) and 2 Cl at 3.08 and 3.40 Å", "La5": "2 N at 2.41 and 2.42 Å (82° apart), 3 S (2 at 2.79 and 1 at 3.75 Å), 2 Cl at 3.09 Å and 1 La at 3.53 Å", "La6": "1 N at 2.19 Å and 5 S (1 at 2.97, 2 at 2.99 and 2 at 3.07 Å) [LaNS₅ trigonal prism]", "N1": "4 La (1 at 2.38, 1 at 2.41 and 2 at 2.55 Å)", "N2": "4 La (1 at 2.19, 1 at 2.38 and 2 at 2.49 Å)", "N3": "4 La (1 at 2.26, 1 at 2.42 and 2 at 2.49 Å)", "S1": "5 La (2 at 2.79, 1 at 2.84 and 2 at 3.06 Å)", "S2": "6 La at 2.91 to 3.32 Å", "S3": "6 La at 2.99 to 3.36 Å", "S4": "5 La (4 at 2.93 to 3.06 and 1 at 3.75 Å)", "Cl": "6 La at 3.06 to 3.40 Å"}, "lowest_mixture_of_other_formulas": [{"formula": "La4N2S3", "space_group": "Pnnm", "share_of_atoms": 0.857, "formation_energy_eV_per_atom": -2.21, "structure_is_from": "the Materials Project"}, {"formula": "La2NCl3", "space_group": "Ibam", "share_of_atoms": 0.143, "formation_energy_eV_per_atom": -2.554, "structure_is_from": "the Materials Project"}], "energy_above_that_mixture_meV_per_atom": 51}, "notes_on_the_results": {"notes": ["Through its 1 to 3 N, 2 to 5 S and 0 to 2 Cl, each La shares a face with 0 to 1 La, edges with 9 to 13 La, and corners with 4 to 5 La.", "The formation energy is relative to double hcp La, N₂ molecules, orthorhombic S₈ and Cl₂ molecules.", "The crystal lies 62 meV per atom above another structure of this formula, one built by analogy with a form of La₆N₃S₄Br, in space group Pnma too but with its atoms arranged differently. That structure has a formation energy of −2.271 eV per atom and 23.7 Å³ per atom, and is listed with 56 atoms in its primitive cell. On its own mesh of k-points, that structure's gap is 1.6 eV in r²SCAN.", "No moments survive from a start with parallel spins.", "The band gap is indirect, from a point near k = (0, 0.45, 0) to Γ. The least direct gap lies at Γ. Here k is in the reciprocal axes of the conventional cell."]}, "run_times": {"relaxation_and_ground_state": ["The learned potential PET-MAD, first guess at the structure, which DFT may not use (56 atoms): 19 s on 4 vCPUs (AMD EPYC).", "r²SCAN single point, 2 runs (56 atoms): 28 s (10 k-points, spin-polarised) and 30 s (28 k-points) on 16 vCPUs (AMD EPYC).", "r²SCAN relaxation (56 atoms, 10 k-points, 6 steps): 33 s on 16 vCPUs (AMD EPYC).", "r²SCAN single point with band energies, 3 runs (56 atoms, 10 k-points): from 34 s (bands at 14 k-points) to 59 s (bands at 31 k-points) on 16 vCPUs (AMD EPYC), summing to 2.4 min.", "Together these used 63 vCPU-minutes."]}}